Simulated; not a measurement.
{"formula": "Sn3PS4F3", "space_group": "R3", "property": "infrared spectrum", "method": {"name": "r²SCAN, from the harmonic vibrations at Γ and the Born charges", "program": "dft", "known_error": "In our tests of r²SCAN on 200 measured infrared and Raman lines of 41 crystals, half of the frequencies were within 1.6% and nine in ten within 7%, soft ones worst, but no intensity was compared with a measurement."}, "notes": ["By symmetry, the optical modes are 10A + 10E, seen in both Raman and infrared spectra.", "Only a few kinds of bond are examined in naming a mode's motion, so it may also stretch others.", "The lines are at their harmonic, transverse frequencies. Stability away from Γ wasn't calculated. Intensities are areas, averaged over directions and for a mole of the formula as it's written. A relative one has the largest as 100. Brackets give the direction of the field that is absorbed. Only the main shares of the kinetic energy are given.", "The values leave out spin–orbit coupling.", "The remaining notes are on the crystal's structure and ground state.", "The gap in r²SCAN is typically 20 to 30% too narrow, by our tests."], "caution": "The crystal's structure or ground state is in some doubt; see the notes after the results.", "values": {"infrared_active_lines": 20, "strongest_line_cm-1": 424, "its_intensity_km_per_mol": 1726, "total_intensity_km_per_mol": 5580, "highest_polar_longitudinal_frequency_cm-1": 561, "lines": [{"frequency_cm-1": 56, "symmetry": "E (⊥ c)", "relative_intensity": 6, "raman_active": true, "kinetic_energy": "Sn 69%, S 17%"}, {"frequency_cm-1": 61, "symmetry": "A (∥ c)", "relative_intensity": 0, "raman_active": true, "kinetic_energy": "Sn 65%, S 26%"}, {"frequency_cm-1": 75, "symmetry": "E (⊥ c)", "relative_intensity": 6, "raman_active": true, "kinetic_energy": "S 41%, F 32%, Sn 25%"}, {"frequency_cm-1": 79, "symmetry": "A (∥ c)", "relative_intensity": 8, "raman_active": true, "kinetic_energy": "S 58%, Sn 31%"}, {"frequency_cm-1": 111, "symmetry": "E (⊥ c)", "relative_intensity": 16, "raman_active": true, "kinetic_energy": "F 42%, Sn 35%, S 19%"}, {"frequency_cm-1": 120, "symmetry": "A (∥ c)", "relative_intensity": 0, "raman_active": true, "kinetic_energy": "F 78%, Sn 17%"}, {"frequency_cm-1": 130, "symmetry": "E (⊥ c)", "relative_intensity": 12, "raman_active": true, "kinetic_energy": "Sn 45%, S 36%, F 19%"}, {"frequency_cm-1": 148, "symmetry": "A (∥ c)", "relative_intensity": 0, "raman_active": true, "kinetic_energy": "Sn 71%, F 23%"}, {"frequency_cm-1": 154, "symmetry": "E (⊥ c)", "relative_intensity": 5, "raman_active": true, "kinetic_energy": "S 46%, Sn 40%"}, {"frequency_cm-1": 174, "symmetry": "E (⊥ c)", "relative_intensity": 5, "raman_active": true, "kinetic_energy": "F 75%, S 16%"}, {"frequency_cm-1": 183, "symmetry": "A (∥ c)", "relative_intensity": 7, "raman_active": true, "kinetic_energy": "S 59%, Sn 17%"}, {"frequency_cm-1": 201, "symmetry": "A (∥ c)", "relative_intensity": 9, "raman_active": true, "kinetic_energy": "F 69%, Sn 25%"}, {"frequency_cm-1": 218, "symmetry": "E (⊥ c)", "relative_intensity": 3, "raman_active": true, "kinetic_energy": "S 75%"}, {"frequency_cm-1": 288, "symmetry": "A (∥ c)", "relative_intensity": 10, "raman_active": true, "kinetic_energy": "S 82%"}, {"frequency_cm-1": 291, "symmetry": "E (⊥ c)", "relative_intensity": 13, "raman_active": true, "kinetic_energy": "S 88%"}, {"frequency_cm-1": 371, "symmetry": "A (∥ c)", "relative_intensity": 40, "raman_active": true, "kinetic_energy": "F 92%", "motion": "stretches Sn–F"}, {"frequency_cm-1": 420, "symmetry": "A (∥ c)", "relative_intensity": 0, "raman_active": true, "kinetic_energy": "S 100%"}, {"frequency_cm-1": 424, "symmetry": "E (⊥ c)", "relative_intensity": 100, "raman_active": true, "kinetic_energy": "F 89%", "motion": "stretches Sn–F"}, {"frequency_cm-1": 520, "symmetry": "A (∥ c)", "relative_intensity": 55, "raman_active": true, "kinetic_energy": "P 63%, S 35%", "motion": "stretches P–S"}, {"frequency_cm-1": 539, "symmetry": "E (⊥ c)", "relative_intensity": 28, "raman_active": true, "kinetic_energy": "P 61%, S 38%", "motion": "stretches P–S"}]}, "structure": {"cell": {"a": 12.909, "c": 5.929}, "sites": [["Sn", "9b", 0.092, 0.5293, 0], ["P", "3a", 0, 0, 0.91], ["S", "3a", 0, 0, 0.5659], ["S", "9b", -0.1134, 0.8299, 1.0243], ["F", "9b", 0.099, 0.3897, 0.163]], "relaxed_in": "r²SCAN", "starting_structure": "a calculated one from the Open Quantum Materials Database"}, "ground_state": {"method": "r²SCAN", "program": "dft", "energy_above_hull_meV_per_atom": 49, "magnetic_order": "none"}, "notes_on_the_results": {"notes": ["The Born charges, as means over directions and each element's atoms, are 3.06 for Sn, 3.01 for P, −1.78 for S and −1.68 for F. A line's dipole needn't follow from the mean Born charges, since their principal values run from 2.04 to 4.26 for Sn, from 2.23 to 4.57 for P, from −3.67 to −1.04 for S and from −3.79 to −0.52 for F.", "The remaining notes are on the crystal's structure and ground state.", "The crystal's relaxation moved far from the starting structure."]}, "run_times": {"this_property": ["r²SCAN DFPT Γ-point phonons, permittivity and Born charges with their ground state (11 atoms, 80 k-points, further k-points of its own for the field's response): 22 s on 16 vCPUs (AMD EPYC)."]}}